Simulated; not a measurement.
{"material": "amorphous SiO₂/largely crystalline HfO₂ with an oxide layer of 50% Bi and 50% Sn, at 3.6×10¹⁴ cations/cm²", "family": "thinner and thicker dipole layers between amorphous silica and largely crystalline hafnia", "design": {"dopant": "Bi", "codopant": "Sn", "share": 50, "cations": 4}, "added_cations_1e14_per_cm2": {"Bi": 1.81, "Sn": 1.81}, "method": "Learned potentials made this structure. NEP89 quenched the two films, and PET-MAD relaxed them, and then, with every mass set to 25 u, melted the middle of the stack at 5000 K, held it at 3200 K for 4.5 ps, cooled it to 1400 K in 9 ps and then to 100 K, and relaxed it. r²SCAN at 500 eV (PAW, Γ point, dipole correction) then relaxed it for up to 12 steps, towards 0.12 eV/Å. Atoms tagged 0 stayed where the potentials put them, and those tagged 2 moved as one body. The undoped stacks' and crystalline oxides' values were calculated beforehand in the DFT code, with the same PAW files. A threshold shift is the vacuum step of a blank, which is the same stack with a layer of HfO₂, less this stack's. The blank's layer has as many cations as this one. What HSE06 adds to the blank is taken from a blank with eight. No cell was tested for whether bonds still join the silica to the hafnia.", "check_against_measurements": "At this dose the method failed its check. With La, Al and Y, mean shifts from the blank were 0.165 V off, where predicting no shift gives 0.166, though the three came out in the measured order. From the stack with no layer, which wasn't the check's zero, they were 0.05 V off. The measured values were interpolated or scaled from other doses, and the other elements and quantities are unchecked at this one. No measured shift was compared for Bi. No measured shift was compared for Sn.", "limits": "There is no silicon channel, gate metal or fixed charge, and the layer was put at the interface by hand. The potentials have no explicit long-range electrostatics. PET-MAD's energies favour large dipoles more than r²SCAN's do, so it probably exaggerates differences between layers. The slab's free faces can set its gap. The melt's height is fixed by an assumed volume for each oxide, which the added thickness mostly repeats.", "note": "This is one small glass. Its step scatters from glass to glass by 0.6 to 1.2 V, depending on the layer, so only the mean of many is a prediction. A state's shares are as the DFT code divides it among the atoms, and another division would give other shares.", "zero_of_the_shifts": "The blank only adds HfO₂ to HfO₂, which should shift nothing, yet its vacuum step lies 0.21 ± 0.05 V from that of the stack with no layer, for an unknown cause. So the zero of these shifts is unsure by about that much, and those from the blank were mostly more negative than the measured ones. This layer's mean shift is negative from the blank and positive from the stack with no layer, so the calculation doesn't show which way it moves a threshold.", "threshold_shift_of_all_cells_V": {"mean": -0.192, "standard_error": 0.061, "cells": 123, "mean_from_the_stack_with_no_layer": 0.01}, "r2SCAN": {"vacuum_step_hafnia_less_silica_eV": -2.155, "slab_gap_eV": 3.52, "highest_filled_state_shares": {"O": 0.93, "Si": 0.01, "Hf": 0.06, "Sn": 0.0, "Bi": 0.01}, "lowest_empty_state_shares": {"O": 0.49, "Si": 0.0, "Hf": 0.29, "Sn": 0.18, "Bi": 0.05}, "threshold_shift_V": 0.623, "largest_force_left_eV_per_angstrom": 0.101, "dopants": {"Bi": {"effective_coordination_number": 4.29, "oxygen_bond_angstrom": 2.295, "share_of_its_oxygens_on_Si": 0.22, "share_of_its_oxygens_on_Hf": 1.0}, "Sn": {"effective_coordination_number": 4.91, "oxygen_bond_angstrom": 2.015, "share_of_its_oxygens_on_Si": 0.4, "share_of_its_oxygens_on_Hf": 0.6}}, "Si_O_Si_bridges": 43, "oxygens_on_one_Si": 10, "O_O_bonds": 0}, "structure_from_the_learned_potentials": {"cell_angstrom": [10.5, 10.5, 28.0], "elements": "O O O O O O Si O Si Si Si O O O O O Si Si Si O O O O O O Si Si Si O O O Si O O O O Si O O O O Si O O O O Si Si O O Si Si O O Si O O O O O Si Si Si Si O O O Si O O O Si O O Hf O O Hf Hf Hf O O O Hf O O O O Hf O O O Hf O O Hf O O O O Hf O Hf O O Hf O O O O O O Hf Hf Hf O Hf Hf O O O Hf Hf O Hf O O O Hf O Hf O O O O O O O O Hf Hf O O Hf Sn O O O O Sn O Bi O Bi O", "tags": "01000110010010111010110110011101111010000110111101110000110000011010101022221112112112212212212122211122122221112211111112221112121121212122221111111111111", "positions_angstrom": [[2.609, 7.785, 8.315], [6.299, 5.405, 11.799], [5.663, 5.964, 8.532], [4.306, 8.141, 6.366], [8.296, 1.01, 6.203], [7.469, 7.795, 12.085], [8.382, 3.205, 14.595], [8.242, 5.737, 7.526], [5.286, 4.387, 8.465], [8.885, 3.842, 11.503], [10.488, 8.053, 6.48], [6.395, 3.799, 7.456], [3.192, 3.264, 11.636], [2.153, 3.563, 5.746], [5.152, 3.873, 9.958], [1.47, 9.852, 9.175], [2.062, 4.426, 11.77], [8.825, 5.439, 6.04], [1.301, 8.256, 9.069], [3.838, 4.085, 7.803], [4.624, 1.256, 10.177], [2.38, 6.002, 12.217], [0.274, 1.742, 6.036], [7.548, 3.427, 10.675], [3.532, 0.795, 12.49], [6.728, 1.001, 6.533], [0.624, 3.317, 6.281], [2.736, 10.084, 13.242], [7.715, 6.789, 9.819], [10.129, 0.181, 10.811], [6.477, 1.127, 8.161], [5.668, 0.258, 9.397], [1.121, 3.897, 12.968], [6.484, 9.998, 10.674], [5.511, 2.733, 12.234], [6.797, 8.0, 7.55], [0.741, 3.406, 9.432], [1.538, 8.068, 5.962], [9.853, 0.628, 8.231], [2.889, 5.972, 6.291], [6.051, 10.086, 6.109], [1.678, 7.479, 12.037], [1.312, 1.887, 9.522], [4.785, 4.361, 5.386], [1.175, 0.076, 13.447], [1.598, 4.542, 10.202], [4.168, 1.966, 11.594], [0.417, 0.532, 9.462], [9.567, 6.902, 5.742], [9.951, 3.328, 10.42], [6.931, 9.348, 12.182], [7.595, 6.379, 11.373], [9.976, 4.324, 5.711], [4.895, 9.647, 8.431], [7.15, 6.618, 8.344], [6.222, 2.207, 5.549], [0.299, 7.885, 12.835], [1.194, 7.562, 10.494], [7.487, 4.775, 5.277], [0.604, 3.731, 7.835], [3.409, 4.463, 6.269], [5.507, 8.925, 7.112], [6.265, 3.812, 5.835], [6.122, 3.867, 11.234], [3.463, 9.839, 14.655], [0.049, 7.833, 8.132], [8.673, 3.209, 12.967], [2.859, 7.511, 6.731], [8.908, 5.474, 11.694], [9.984, 9.557, 6.131], [8.259, 10.104, 12.798], [9.77, 0.587, 6.624], [8.937, 3.713, 20.709], [1.944, 8.964, 20.716], [7.187, 10.377, 21.194], [3.687, 1.318, 22.723], [0.228, 4.96, 19.01], [5.08, 8.556, 15.121], [1.926, 3.569, 18.56], [5.439, 2.464, 22.297], [3.344, 3.434, 15.079], [5.33, 5.165, 17.008], [3.692, 9.009, 22.674], [9.053, 3.662, 18.654], [1.436, 2.394, 16.646], [1.94, 6.242, 20.906], [7.19, 6.568, 22.718], [6.904, 7.575, 18.35], [7.188, 5.127, 21.193], [1.939, 3.714, 20.711], [3.676, 4.918, 19.053], [5.442, 3.711, 20.71], [3.688, 10.376, 21.197], [8.714, 2.026, 17.662], [8.938, 8.962, 20.712], [3.501, 6.448, 17.398], [0.19, 6.568, 22.72], [5.437, 0.99, 20.908], [7.189, 1.319, 22.719], [9.007, 10.171, 16.96], [7.346, 6.116, 16.905], [0.476, 5.694, 15.185], [8.938, 2.465, 22.294], [3.69, 3.759, 22.668], [1.603, 7.421, 17.617], [1.941, 7.713, 22.298], [1.939, 0.991, 20.908], [0.188, 1.319, 22.721], [3.691, 6.566, 22.719], [5.975, 2.231, 17.396], [0.31, 2.339, 18.963], [2.033, 4.921, 17.043], [0.189, 10.378, 21.197], [3.689, 5.127, 21.192], [8.685, 8.908, 18.511], [7.604, 1.808, 14.98], [2.239, 9.058, 18.586], [1.207, 3.89, 14.963], [3.81, 7.573, 19.09], [3.947, 6.655, 15.29], [9.168, 7.391, 17.289], [5.44, 7.714, 22.294], [1.939, 2.464, 22.296], [0.188, 9.01, 22.672], [5.353, 8.95, 18.516], [9.01, 4.893, 17.115], [3.815, 10.238, 19.095], [8.939, 0.988, 20.906], [0.195, 6.079, 17.051], [5.437, 8.962, 20.709], [0.083, 0.948, 17.515], [7.129, 10.148, 19.002], [5.44, 6.239, 20.904], [3.582, 2.478, 18.327], [7.186, 9.01, 22.669], [5.794, 9.284, 13.325], [7.189, 3.761, 22.67], [6.595, 7.192, 15.481], [0.186, 3.761, 22.667], [0.189, 5.129, 21.194], [8.94, 7.714, 22.297], [8.94, 6.241, 20.906], [0.136, 9.907, 19.006], [7.271, 0.932, 16.677], [5.3, 3.682, 18.548], [4.032, 8.46, 16.968], [5.981, 9.857, 16.511], [9.894, 3.073, 15.206], [7.159, 4.596, 18.967], [10.144, 9.74, 12.52], [1.844, 10.45, 17.17], [5.004, 4.835, 14.724], [2.744, 8.68, 12.369], [3.422, 1.409, 16.374], [7.428, 4.444, 15.125]]}, "structure_after_r2SCAN": {"cell_angstrom": [10.5, 10.5, 28.0], "elements": "O O O O O O Si O Si Si Si O O O O O Si Si Si O O O O O O Si Si Si O O O Si O O O O Si O O O O Si O O O O Si Si O O Si Si O O Si O O O O O Si Si Si Si O O O Si O O O Si O O Hf O O Hf Hf Hf O O O Hf O O O O Hf O O O Hf O O Hf O O O O Hf O Hf O O Hf O O O O O O Hf Hf Hf O Hf Hf O O O Hf Hf O Hf O O O Hf O Hf O O O O O O O O Hf Hf O O Hf Sn O O O O Sn O Bi O Bi O", "tags": "01000110010010111010110110011101111010000110111101110000110000011010101022221112112112212212212122211122122221112211111112221112121121212122221111111111111", "positions_angstrom": [[2.609, 7.785, 8.315], [6.361, 5.426, 11.776], [5.663, 5.964, 8.532], [4.306, 8.141, 6.366], [8.296, 1.01, 6.203], [7.493, 7.85, 12.052], [8.482, 3.305, 14.474], [8.242, 5.737, 7.526], [5.286, 4.387, 8.465], [8.984, 3.935, 11.436], [10.488, 8.053, 6.48], [6.395, 3.799, 7.456], [3.34, 3.435, 11.613], [2.153, 3.563, 5.746], [5.222, 3.848, 9.946], [1.49, 9.875, 9.127], [2.152, 4.535, 11.661], [8.825, 5.439, 6.04], [1.3, 8.282, 9.048], [3.838, 4.085, 7.803], [4.654, 1.27, 10.158], [2.424, 6.106, 12.152], [0.274, 1.742, 6.036], [7.644, 3.513, 10.613], [3.445, 0.959, 12.398], [6.728, 1.001, 6.533], [0.624, 3.317, 6.281], [2.707, 10.214, 13.135], [7.734, 6.822, 9.802], [10.17, 0.216, 10.789], [6.477, 1.127, 8.161], [5.678, 0.27, 9.361], [1.156, 3.956, 12.784], [6.57, 10.026, 10.563], [5.609, 2.734, 12.188], [6.797, 8.0, 7.55], [0.827, 3.43, 9.401], [1.538, 8.068, 5.962], [9.853, 0.628, 8.231], [2.889, 5.972, 6.291], [6.051, 10.086, 6.109], [1.676, 7.57, 11.997], [1.364, 1.901, 9.51], [4.785, 4.361, 5.386], [1.152, 0.174, 13.426], [1.724, 4.587, 10.091], [4.219, 2.062, 11.532], [0.447, 0.558, 9.432], [9.567, 6.902, 5.742], [10.046, 3.417, 10.375], [6.975, 9.414, 12.063], [7.643, 6.43, 11.354], [9.976, 4.324, 5.711], [4.895, 9.647, 8.431], [7.15, 6.618, 8.344], [6.222, 2.207, 5.549], [0.318, 7.964, 12.83], [1.143, 7.61, 10.476], [7.487, 4.775, 5.277], [0.604, 3.731, 7.835], [3.409, 4.463, 6.269], [5.507, 8.925, 7.112], [6.265, 3.812, 5.835], [6.216, 3.882, 11.199], [3.497, 9.992, 14.51], [0.049, 7.833, 8.132], [8.813, 3.263, 12.875], [2.859, 7.511, 6.731], [8.974, 5.559, 11.669], [9.984, 9.557, 6.131], [8.266, 10.165, 12.748], [9.77, 0.587, 6.624], [9.043, 3.963, 20.364], [2.05, 9.214, 20.371], [7.294, 10.628, 20.849], [3.794, 1.568, 22.378], [0.339, 5.191, 18.684], [5.109, 8.7, 14.885], [2.019, 3.779, 18.238], [5.545, 2.715, 21.952], [3.453, 3.626, 14.837], [5.408, 5.365, 16.722], [3.799, 9.259, 22.329], [9.153, 3.862, 18.332], [1.607, 2.594, 16.379], [2.047, 6.492, 20.561], [7.296, 6.818, 22.374], [7.017, 7.783, 18.065], [7.295, 5.377, 20.848], [2.046, 3.964, 20.367], [3.763, 5.147, 18.723], [5.548, 3.961, 20.365], [3.795, 10.627, 20.853], [8.725, 2.158, 17.519], [9.045, 9.212, 20.368], [3.555, 6.645, 17.11], [0.297, 6.818, 22.376], [5.544, 1.24, 20.564], [7.296, 1.569, 22.374], [9.108, 10.364, 16.607], [7.43, 6.299, 16.637], [0.521, 5.829, 14.886], [9.044, 2.715, 21.949], [3.797, 4.01, 22.323], [1.677, 7.621, 17.34], [2.048, 7.963, 21.954], [2.046, 1.242, 20.563], [0.295, 1.57, 22.376], [3.797, 6.816, 22.374], [6.026, 2.437, 17.097], [0.398, 2.571, 18.607], [2.104, 5.124, 16.718], [0.296, 10.629, 20.852], [3.796, 5.377, 20.848], [8.8, 9.13, 18.17], [7.694, 1.913, 14.803], [2.343, 9.285, 18.236], [1.299, 4.038, 14.759], [3.91, 7.776, 18.809], [3.992, 6.828, 15.033], [9.251, 7.618, 16.943], [5.546, 7.964, 21.95], [2.046, 2.715, 21.952], [0.295, 9.26, 22.327], [5.444, 9.125, 18.216], [9.111, 5.108, 16.821], [3.925, 10.466, 18.753], [9.045, 1.239, 20.561], [0.267, 6.306, 16.736], [5.544, 9.212, 20.365], [0.157, 1.185, 17.147], [7.236, 10.378, 18.649], [5.546, 6.489, 20.559], [3.69, 2.695, 18.072], [7.293, 9.261, 22.324], [5.76, 9.417, 13.109], [7.296, 4.012, 22.326], [6.63, 7.326, 15.207], [0.293, 4.011, 22.323], [0.295, 5.379, 20.849], [9.046, 7.964, 21.952], [9.046, 6.491, 20.562], [0.219, 10.158, 18.66], [7.32, 1.068, 16.495], [5.389, 3.901, 18.233], [4.049, 8.668, 16.71], [6.048, 9.992, 16.251], [9.987, 3.144, 15.146], [7.25, 4.83, 18.626], [10.148, 9.805, 12.498], [1.926, 10.68, 16.845], [5.104, 5.02, 14.461], [2.72, 8.809, 12.267], [3.58, 1.595, 16.123], [7.514, 4.556, 14.937]]}, "run_times": ["melt and quench of 2 cells with the learned potential PET-MAD, 64 runs (155 atoms): 1,879 to 5,284 s each on 4 vCPUs (AMD EPYC, Intel Xeon).", "r²SCAN relaxation, 128 runs (155 atoms): 81 to 1,087 s each on 16 vCPUs (AMD EPYC, Intel Xeon).", "HSE06 single point, 4 runs (155 atoms): 502 to 830 s each on 16 vCPUs (AMD EPYC, Intel Xeon)."]}